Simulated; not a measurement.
{"formula": "Na3Co(AsO4)(CO3)", "space_group": "P2_1", "property": "electric field gradients and quadrupole couplings", "method": {"name": "r²SCAN+U (U = 2.3 eV on Co)", "program": "dft", "known_error": "In our tests on 74 crystals, none a known magnet or with a U, 83 quadrupole couplings lay typically 10% from the measured ones, but small ones can be far off, and in four salts with nearly degenerate d orbitals Fe's Mössbauer splittings were mostly 1.6 to 3 times too large."}, "notes": ["The gradients are for atoms at rest. Vzz is the tensor's principal value of largest size. A coupling is the size of eQVzz/h, for the isotope's tabulated quadrupole moment Q (Stone, IAEA, INDC(NDS)-0833, 2021). A site's number counts its element's sites in the structure's order.", "The gradients are those of the magnetic state, whose order, uneven filling of the orbitals or slight distortion can give a site a gradient or an asymmetry that the structure's symmetry forbids. Where it makes a site's atoms differ, the largest is given. An NQR line leaves out the hyperfine field of that order, which would split it.", "The remaining notes are on the crystal's structure and ground state.", "In our tests on oxides, the gap in r²SCAN with a U missed measured ones by 0.5 eV on average, and was about as often too wide as too narrow.", "r²SCAN+U can choose the wrong magnetic order, or give one to a crystal that really has none.", "With a U, an order of the d orbitals can distort a crystal far more than it really does."], "caution": "Some of these results are doubtful; see the notes after them.", "structure": {"cell": {"a": 5.132, "b": 6.751, "c": 9.067, "beta": 90.31}, "sites": [["Na", "2a", 0.2283, 0, 0.0799], ["Na", "2a", 0.2468, 0.7497, 0.7457], ["Na", "2a", 0.2479, 0.2492, 0.7461], ["Co", "2a", 0.2126, 0.5031, 0.3511], ["C", "2a", 0.2761, 0.4999, 0.0586], ["As", "2a", 0.3059, 0.9999, 0.4147], ["O", "2a", 0.0563, 0.503, 0.1278], ["O", "2a", 0.1686, 0.9986, 0.5824], ["O", "2a", 0.2221, 0.1967, 0.3092], ["O", "2a", 0.2265, 0.8031, 0.3073], ["O", "2a", 0.2779, 0.4996, 0.9168], ["O", "2a", 0.3655, 0.4987, 0.5597], ["O", "2a", 0.4898, 0.4968, 0.1329]], "relaxed_in": "r²SCAN+U (U = 2.3 eV on Co)", "starting_structure": "a calculated one from the Materials Project"}, "values": {"sites": {"Na1": {"Vzz_1e21_V_per_m2": 1.74, "asymmetry": 0.61, "isotope": "23Na", "quadrupole_coupling_size_MHz": 4.39, "highest_NQR_line_MHz": 2.32}, "Na2": {"Vzz_1e21_V_per_m2": -1.07, "asymmetry": 0.73, "isotope": "23Na", "quadrupole_coupling_size_MHz": 2.69, "highest_NQR_line_MHz": 1.46}, "Na3": {"Vzz_1e21_V_per_m2": -1.04, "asymmetry": 0.59, "isotope": "23Na", "quadrupole_coupling_size_MHz": 2.63, "highest_NQR_line_MHz": 1.39}, "Co": {"Vzz_1e21_V_per_m2": 9.36, "asymmetry": 0.55, "isotope": "59Co", "quadrupole_coupling_size_MHz": 95.0, "highest_NQR_line_MHz": 19.7}, "C": {"Vzz_1e21_V_per_m2": 3.07, "asymmetry": 0.06}, "As": {"Vzz_1e21_V_per_m2": -1.13, "asymmetry": 0.45, "Vzz_axis": "at 24° to its shortest bond (to O)", "isotope": "75As", "quadrupole_coupling_size_MHz": 8.48, "highest_NQR_line_MHz": 4.38}, "O1": {"Vzz_1e21_V_per_m2": 11.6, "asymmetry": 0.67, "isotope": "17O", "quadrupole_coupling_size_MHz": 7.16, "highest_NQR_line_MHz": 2.0}, "O2": {"Vzz_1e21_V_per_m2": 12.8, "asymmetry": 0.17, "isotope": "17O", "quadrupole_coupling_size_MHz": 7.94, "highest_NQR_line_MHz": 2.37}, "O3": {"Vzz_1e21_V_per_m2": 12.4, "asymmetry": 0.17, "isotope": "17O", "quadrupole_coupling_size_MHz": 7.69, "highest_NQR_line_MHz": 2.29}, "O4": {"Vzz_1e21_V_per_m2": 12.3, "asymmetry": 0.18, "isotope": "17O", "quadrupole_coupling_size_MHz": 7.59, "highest_NQR_line_MHz": 2.26}, "O5": {"Vzz_1e21_V_per_m2": 12.0, "asymmetry": 0.92, "isotope": "17O", "quadrupole_coupling_size_MHz": 7.43, "highest_NQR_line_MHz": 1.99}, "O6": {"Vzz_1e21_V_per_m2": 11.8, "asymmetry": 0.32, "isotope": "17O", "quadrupole_coupling_size_MHz": 7.28, "highest_NQR_line_MHz": 2.14}, "O7": {"Vzz_1e21_V_per_m2": 11.6, "asymmetry": 0.84, "isotope": "17O", "quadrupole_coupling_size_MHz": 7.16, "highest_NQR_line_MHz": 1.94}}}, "ground_state": {"method": "r²SCAN+U", "program": "dft", "energy_above_hull_meV_per_atom": 0, "magnetic_order": "antiferromagnetic"}, "notes_on_the_results": {"notes": ["By Löwdin's projections, As's p orbital along the axis of Vzz holds 0.67 electrons, and the two across it 0.68 each on average. These counts move charge from anions to cations, so they compare only between sites with like neighbours, and to about 0.03 electron. In our tests an imbalance of under 0.2 electron followed the gradient poorly.", "Where the asymmetry is near 1, Vzz's sign and axis say little.", "The remaining notes are on the crystal's structure and ground state.", "The crystal's structure is within 0.1 Å of space group P2_1/m.", "The crystal's relaxation began in space group P2_1/m with 26 atoms in the primitive cell, and didn't keep that symmetry.", "The electrons with a U may settle in several states, and this is the lowest that a search found in this cell."]}, "run_times": {"this_property": ["r²SCAN+U single point with electric field gradients (52 atoms, 60 k-points, spin-polarised): 4.5 min on 16 vCPUs (Intel Xeon).", "r²SCAN+U single point (52 atoms, 60 k-points, spin-polarised): 4.8 min on 16 vCPUs (Intel Xeon).", "Together these used 2.5 vCPU-hours."]}}